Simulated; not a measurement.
{"material": "amorphous Ta₅₀Y₅₀ oxide", "nominal_atomic_percent": {"O": 66.67, "Ta": 16.67, "Y": 16.67}, "how_its_cells_were_made": "The learned potential PET-MAD-S 1.6 cooled 6 melts of about 102 atoms (starting temperature 4100 to 4400 K) at 89 to 98 K/ps, with its pressure corrected to DFT's, to 45% of their starting temperature, and then to 300 K in a few ps. VASP, in r²SCAN+rVV10 without spin, then relaxed each glass's atoms and volume at 0 K. Springs kept the hot anions from pairing. So fast a quench leaves more disorder than a real glass has, and the composition may really crystallise or unmix.", "cell": "Number 3 of 6. One cell's values scatter about the glass's.", "atoms_in_the_cell": {"O": 68, "Ta": 17, "Y": 17}, "structure": {"method": "A learned potential's quench, last relaxed in r²SCAN+rVV10 by our DFT code.", "cubic_cell_side_angstrom": 11.016, "positions_angstrom": {"O": [[1.33, 2.72, 3.22], [4.38, 3.67, 8.32], [2.66, 7.08, 2.45], [9.04, 4.54, 8.64], [6.8, 4.63, 4.89], [9.06, 0.68, 5.58], [8.61, 10.29, 8.71], [9.09, 7.88, 3.11], [6.85, 7.58, 1.24], [3.71, 0.99, 0.86], [4.03, 7.98, 8.83], [0.58, 7.04, 6.6], [7.36, 2.27, 7.05], [9.97, 4.07, 0.03], [2.3, 7.49, 4.81], [9.51, 1.96, 8.63], [6.0, 8.14, 6.43], [1.01, 0.08, 9.57], [8.98, 1.82, 0.39], [10.02, 9.61, 10.75], [2.04, 4.27, 5.29], [6.56, 2.12, 3.69], [1.14, 4.54, 1.35], [4.44, 3.35, 5.63], [10.35, 0.05, 3.58], [6.31, 0.83, 1.09], [3.56, 4.77, 2.94], [2.83, 1.92, 7.03], [8.29, 10.14, 1.92], [4.05, 9.09, 4.84], [5.99, 4.67, 2.4], [1.62, 2.17, 0.04], [1.87, 9.48, 1.44], [3.24, 9.89, 10.47], [4.41, 8.98, 2.35], [6.99, 1.96, 9.75], [8.21, 6.61, 6.05], [0.53, 8.91, 3.96], [4.39, 6.03, 4.85], [6.13, 5.51, 7.26], [4.3, 6.46, 0.08], [9.68, 2.9, 3.45], [1.29, 3.83, 7.97], [6.97, 7.07, 9.27], [6.46, 7.33, 3.83], [6.9, 10.67, 6.92], [4.08, 2.29, 3.14], [2.76, 10.87, 3.41], [0.33, 0.4, 1.25], [6.7, 10.04, 4.02], [1.31, 8.6, 8.93], [9.53, 9.02, 5.8], [1.55, 10.28, 5.95], [1.13, 6.02, 9.96], [10.16, 4.58, 5.91], [0.44, 1.99, 5.67], [4.7, 3.4, 0.08], [4.54, 0.85, 9.23], [3.1, 5.88, 7.47], [0.42, 7.36, 1.18], [9.27, 6.56, 0.02], [4.79, 0.62, 5.21], [7.25, 4.52, 10.65], [9.83, 7.86, 8.52], [6.24, 9.76, 9.96], [4.3, 10.15, 7.31], [10.53, 10.87, 7.4], [0.46, 5.46, 3.77]], "Ta": [[2.99, 4.03, 7.06], [5.44, 3.61, 3.81], [2.36, 5.8, 4.02], [7.49, 6.37, 10.86], [4.59, 9.77, 9.18], [10.79, 10.33, 5.29], [7.45, 8.58, 2.8], [5.46, 9.92, 5.7], [0.08, 3.5, 4.56], [5.3, 1.72, 10.76], [2.71, 8.96, 3.34], [6.1, 6.34, 5.56], [1.9, 0.26, 0.24], [8.51, 0.73, 7.36], [0.08, 5.73, 0.42], [10.66, 9.5, 9.0], [8.61, 3.17, 9.99]], "Y": [[0.86, 1.64, 7.95], [7.96, 8.34, 7.52], [8.36, 0.97, 3.46], [2.43, 8.2, 6.96], [5.12, 1.77, 7.2], [2.47, 7.81, 10.95], [4.86, 6.58, 2.17], [8.09, 4.35, 6.67], [4.79, 5.82, 9.0], [2.63, 1.54, 4.8], [10.21, 7.01, 4.96], [10.64, 9.41, 1.97], [10.86, 2.51, 1.43], [4.91, 0.27, 2.75], [8.04, 10.87, 10.83], [10.99, 5.67, 8.05], [2.99, 3.25, 1.46]]}}, "density": {"method": "The volume that VASP's r²SCAN+rVV10 gave after the learned potential's quench.", "known_error": "It was 4% from the measured density (root mean square) in 45 oxide glasses and dense films.", "g_per_cm3": 7.05}, "thermal_conductivity": {"method": "Calculated by the harmonic theory of Allen and Feldman, in r²SCAN+rVV10 without spin, by our plane-wave PAW DFT code. That relaxed the cell's atoms again at its volume, to 0.003 eV/Å, and found its force constants by perturbation theory, at 500 eV and Γ. They were interpolated to 4×4×4 wavevectors, with the long-ranged forces of the Born charges. A mode's diffusivity sums its couplings to the others by the heat flux, and we gave that sum's delta function a Gaussian's standard deviation of 1 meV, which is four spacings of the lower half of the modes. The modes have Bose–Einstein statistics, and the structure is frozen at every temperature. Anharmonicity, the long free paths of sound waves, any electrons' heat and a film's interfaces are left out.", "known_error": "It usually reads low, and it failed its check on films. For about 55 bulk oxide glasses at room temperature, it gave a median 0.8 of the measured value, and 0.65 to 1.1 for eight in ten. About a quarter of those were measured as diffusivities, which we multiplied by our own heat capacities. For 19 oxide and nitride films the median was 0.8 too, but that range was 0.5 to 1.6, and it predicted the changes between one laboratory's films no better than assuming none. In–Zn and In–Ga–Zn oxides read 0.45 to 0.75, and no oxide of Hf or Zr could be checked. Other temperatures are nearly unchecked, and the cold values can be much lower still, as Si₃N₄'s was at 100 K.", "cautions": ["Some of these results are doubtful; see the notes after them."], "at_300_k_w_per_m_k": 0.842, "along_x_y_and_z_at_300_k_w_per_m_k": [0.844, 0.877, 0.805], "by_temperature_w_per_m_k": {"100 K": 0.443, "150 K": 0.598, "200 K": 0.709, "250 K": 0.787, "300 K": 0.842, "400 K": 0.911, "500 K": 0.949, "600 K": 0.972}, "notes_on_the_results": {"cautions": ["In this cell, some interpolated modes away from Γ are imaginary, and are left out."]}}, "dielectric_response": {"method": "Perturbation theory in r²SCAN+rVV10 by our DFT code, on a shifted 2×2×2 mesh, with the ions' part from the harmonic modes at Γ. One soft mode can dominate that part in a cell.", "known_error": "These weren't themselves checked against measurements. In 356 oxide cells both constants were a median 2% above those of a method in VASP, whose static constant erred by about 25% against measured oxides. That one was 1.6 to 1.8 times too high for five of nine films with much La or Zr, and only 0.4 to 0.6 of the four highest measured constants, those of Nb₂O₅, SrTa₂O₆, LaLuO₃ and a bismuth borate.", "electronic_dielectric_constant": 4.27, "static_dielectric_constant": 29.3, "mean_born_charges_e": {"O": -2.43, "Ta": 5.72, "Y": 3.98}}, "run_times": ["r²SCAN+rVV10 relaxation, perturbation theory with a field and Allen–Feldman sums in our DFT code (102 atoms): 565 s on 16 vCPUs (AMD EPYC)."]}